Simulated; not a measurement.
{"series": "Ions by the loss of Cl from TiClₙ(NH3), in the gas", "what_changes": "the number of Cl ligands, n", "about": "These values are gathered from the members' own records, and the series may have further members that aren't given here. A pair of members is compared in the methods that have both. The methods disagree on it if two put it in opposite orders, each by more than any stated margin, and it's otherwise too close to tell if one is within that margin. Signs are counted likewise. A percentage is null where the mean size is within the margin. Agreement between methods doesn't show that they're right.", "quantities": [{"quantity": "the threshold at 0 K of dissociative attachment, with the electron on what is lost, in eV"}, {"quantity": "the threshold at 0 K of dissociative ionisation, in eV", "methods_and_checks": ["A threshold is the least energy that an electron has to bring for the parts at rest, with no barrier or resonance calculated, and a negative one means that the step gives out energy. Single points in PySCF, in a triple-zeta basis with diffuse functions (quadruple zeta for CCSD(T)), on ωB97X-D3(BJ) structures, with a shared spin–orbit shift and, unless the value is vertical, zero-point energy. A member may never have been made. Each ion has the lowest form that any start reached. Other isomers weren't searched for, and may lie lower. The check that follows covers only the members that are marked as within it. On 16 measured thresholds of dissociative ionisation (of halomethanes, three hydrides and three carbonyls), ωB97M-V is off by a mean of 0.25 eV (2.1%), which passes the limit of 3% that was set beforehand, as do its trends."], "members": [{"member": "e⁻ + TiCl(NH3) → Ti(NH3)⁺ + Cl + 2 e⁻", "note": "The doublet of TiCl(NH3) lies too close to its quartet to be sure of its spin.", "ωB97M-V": 10.01, "PBE0-D3(BJ)": 10.12, "r²SCAN-D4": 10.25, "B2GP-PLYP-D3(BJ)": 10.06, "CCSD(T)": 10.14}, {"member": "e⁻ + TiCl2(NH3) → TiCl(NH3)⁺ + Cl + 2 e⁻", "ωB97M-V": 10.98, "PBE0-D3(BJ)": 10.99, "r²SCAN-D4": 11.06, "B2GP-PLYP-D3(BJ)": 11.0, "CCSD(T)": 11.09}, {"member": "e⁻ + TiCl3(NH3) → TiCl2(NH3)⁺ + Cl + 2 e⁻", "ωB97M-V": 11.29, "PBE0-D3(BJ)": 11.24, "r²SCAN-D4": 11.25, "B2GP-PLYP-D3(BJ)": 11.27, "CCSD(T)": 11.34}, {"member": "e⁻ + TiCl4(NH3) → TiCl3(NH3)⁺ + Cl + 2 e⁻", "ωB97M-V": 10.59, "PBE0-D3(BJ)": 10.57, "r²SCAN-D4": 10.64, "B2GP-PLYP-D3(BJ)": 10.56, "CCSD(T)": 10.58}], "agreement": {"margin": 0.05, "all methods": {"on_each_member's_sign": {"agree": 4, "disagree": 0}, "on_each_pair's_order": {"agree": 6, "disagree": 0}}, "PBE0-D3(BJ) against ωB97M-V": {"on_each_member's_sign": {"agree": 4, "disagree": 0}, "on_each_pair's_order": {"agree": 6, "disagree": 0}, "mean_difference": 0.0125, "mean_absolute_difference_as_percent_of_the_mean_size": 0.4, "mean_absolute_difference_in_changes_between_members_as_percent_of_their_mean_size": 12.1}, "r²SCAN-D4 against ωB97M-V": {"on_each_member's_sign": {"agree": 4, "disagree": 0}, "on_each_pair's_order": {"agree": 6, "disagree": 0}, "mean_difference": 0.0825, "mean_absolute_difference_as_percent_of_the_mean_size": 1.0, "mean_absolute_difference_in_changes_between_members_as_percent_of_their_mean_size": 20.6}, "B2GP-PLYP-D3(BJ) against ωB97M-V": {"on_each_member's_sign": {"agree": 4, "disagree": 0}, "on_each_pair's_order": {"agree": 6, "disagree": 0}, "mean_difference": 0.005, "mean_absolute_difference_as_percent_of_the_mean_size": 0.3, "mean_absolute_difference_in_changes_between_members_as_percent_of_their_mean_size": 6.6}, "CCSD(T) against ωB97M-V": {"on_each_member's_sign": {"agree": 4, "disagree": 0}, "on_each_pair's_order": {"agree": 6, "disagree": 0}, "mean_difference": 0.07, "mean_absolute_difference_as_percent_of_the_mean_size": 0.7, "mean_absolute_difference_in_changes_between_members_as_percent_of_their_mean_size": 11.3}}}, {"quantity": "the threshold at 0 K of dissociative attachment, with the electron on what remains, in eV"}]}